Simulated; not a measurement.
{"formula": "Cs3PdCl5", "space_group": "P4/mbm", "property": "refractive index and optical absorption", "method": {"name": "r²SCAN+rVV10 by independent particles, moved to HSE06's gap, without excitons, local fields, phonons or spin–orbit coupling", "program": "dft", "known_error": "In our tests on 54 crystals with direct gaps over 1.2 eV, it missed the refractive index measured below the gap by 3% on average, while Abbe numbers were about a quarter too high, and absorption near the edge was often only half the measured."}, "notes": ["If this gap lies between the filled and the empty d levels of Pd, excitations within that shell can absorb light far below it.", "The onsets share the error of HSE06's gap. We have no test on such crystals, and in our tests on nine compounds of Pd, Pt or Ir without moments, none an oxide, fluoride or chloride, HSE06 missed the measured gap by 0.3 eV on average, either way.", "Coordinates of k are in the reciprocal axes of the conventional cell.", "The remaining notes are on the crystal's structure and ground state.", "In our tests on compounds of Rh, Ir, Pd, Pt or Au with oxygen or a halogen, the gap in r²SCAN+rVV10 was typically 30 to 50% narrower than HSE06's, which may itself be too wide."], "caution": "Some of these results are doubtful; see the notes after them.", "values": {"refractive_index_at_long_wavelengths": 1.72, "electronic_permittivity": 2.96, "refractive_index_at_589_nm": 1.76, "refractive_index_at_589_nm_by_polarisation": {"across c": 1.73, "along c": 1.8}, "birefringence_at_long_wavelengths": 0.055, "birefringence_at_589_nm": 0.064, "abbe_number": 27, "onset_of_direct_absorption_at_1_per_μm_eV": 3.51, "onset_above_band_gap_eV": 0.04, "onset_of_direct_absorption_at_10_per_μm_eV": 4.69, "direct_absorption_at_589_nm_per_μm": 0, "efficiency_of_an_ideal_solar_cell_0.5_μm_thick_by_direct_absorption_percent": 0.8}, "structure": {"cell": {"a": 8.893, "c": 7.716}, "sites": [["Cs", "2a", 0, 0, 0], ["Cs", "4h", 0.1654, 0.6654, 0.5], ["Pd", "2d", 0, 0.5, 0], ["Cl", "2b", 0, 0, 0.5], ["Cl", "8k", 0.3671, 0.8671, 0.2065]], "relaxed_in": "r²SCAN+rVV10", "starting_structure": "a calculated one from the Alexandria database"}, "ground_state": {"method": "r²SCAN+rVV10", "program": "dft", "energy_above_hull_meV_per_atom": 12, "magnetic_order": "none"}, "notes_on_the_results": {"notes": ["Every transition is moved up by 1.28 eV, which makes the least direct gap 3.51 eV, as in HSE06. The band gap in HSE06 is 3.47 eV, and without phonons nothing is absorbed between the two.", "The transition across r²SCAN+rVV10's least direct gap, at a point near k = (0.18, 0.18, 0.43), is forbidden or nearly so: its Kane energy 2|p|²/m is under 0.01 eV. The first transition at that point whose mean Kane energy is 1 eV or more lies 2.44 eV higher.", "The polarisations' onsets lie close together: their spread, from where one reaches 1 per μm to where all do, is 0.01 eV.", "Up to 11 eV, the mean ε₂, smoothed by 0.1 eV, has 5 peaks, of which the lowest in energy and the most prominent are 0.27 at 4.1 eV, 1.8 at 4.8 eV, 6.0 at 6.2 eV and 1.7 at 7.4 eV.", "Spin–orbit coupling, which is left out, narrows the band gap by 0.06 eV, and may move the onsets by as much."]}, "run_times": {"this_property": ["HSE06 single point with band energies (18 atoms, 3×3×3 k-mesh, bands at 6 k-points): 33 s on 16 vCPUs (Intel Xeon).", "r²SCAN+rVV10 single point with independent-particle optics (18 atoms, 36 k-points, 195 bands, k·p interpolation between the k-points): 46 s on 4 vCPUs (AMD EPYC).", "r²SCAN+rVV10 single point with independent-particle optics (18 atoms, 36 k-points, 1 k-point for the optics, 46 empty bands): 28 s on 4 vCPUs (AMD EPYC).", "Together these used 14 vCPU-minutes."]}}